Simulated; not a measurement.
{"formula": "C22H15NOS", "space_group": "P-1", "property": "refractive index and optical absorption", "method": {"name": "r²SCAN+rVV10 by independent particles, moved to HSE06's gap, without excitons, local fields, phonons or spin–orbit coupling", "program": "dft", "known_error": "In our tests on three crystals of molecules or rare-gas atoms the refractive index was 6 to 9% too high, partly because their relaxed cells are denser than the measured ones."}, "notes": ["Local fields, which are strong in a molecule or a molecular ion, would lower the index most along its bonds, and can halve the birefringence, though they hardly changed a carbonate's.", "The onsets rest on HSE06's gap, which is too narrow in such crystals, and leave out excitons, which lower a real edge and so take back much of that error, or reverse it. In our two tests, that gap lay 0.3 and 0.4 eV above the measured edge of absorption.", "Coordinates of k are in the reciprocal axes of the conventional cell.", "The remaining notes are on the crystal's structure and ground state.", "In a crystal of molecules, the gap in r²SCAN+rVV10 was typically 35 to 45% narrower than by G₀W₀ in our tests."], "structure": {"cell": {"a": 9.442, "b": 9.218, "c": 10.624, "alpha": 102.78, "beta": 104.62, "gamma": 112.13}, "sites": [["C", "2i", 0.0098, 0.1248, 0.1979], ["C", "2i", 0.0027, 0.4197, 0.8174], ["C", "2i", 0.0319, 0.3703, 0.5927], ["C", "2i", 0.0399, 0.5792, 0.3175], ["C", "2i", 0.1215, 0.3682, 0.8618], ["C", "2i", 0.1506, 0.3188, 0.6363], ["C", "2i", 0.1963, 0.318, 0.7716], ["C", "2i", 0.2164, 0.8393, 0.0058], ["C", "2i", 0.2207, 0.823, 0.8726], ["C", "2i", 0.2962, 0.0184, 0.4437], ["C", "2i", 0.3002, 0.3169, 0.9887], ["C", "2i", 0.308, 0.0505, 0.5809], ["C", "2i", 0.3181, 0.2835, 0.8551], ["C", "2i", 0.3302, 0.8187, 0.1003], ["C", "2i", 0.337, 0.7835, 0.8365], ["C", "2i", 0.4048, 0.138, 0.4084], ["C", "2i", 0.4306, 0.2016, 0.6838], ["C", "2i", 0.4326, 0.2377, 0.8275], ["C", "2i", 0.449, 0.7595, 0.9317], ["C", "2i", 0.4504, 0.7793, 0.0686], ["C", "2i", 0.4578, 0.6805, 0.3514], ["C", "2i", 0.4726, 0.7115, 0.4895], ["H", "2i", 0.0064, 0.6306, 0.5127], ["H", "2i", 0.0531, 0.539, 0.1141], ["H", "2i", 0.0449, 0.9972, 0.8848], ["H", "2i", 0.0827, 0.1214, 0.2934], ["H", "2i", 0.0864, 0.2224, 0.1672], ["H", "2i", 0.1306, 0.5376, 0.3536], ["H", "2i", 0.1228, 0.8634, 0.0338], ["H", "2i", 0.2062, 0.2809, 0.5662], ["H", "2i", 0.2008, 0.9004, 0.3647], ["H", "2i", 0.221, 0.9597, 0.6087], ["H", "2i", 0.3269, 0.8307, 0.203], ["H", "2i", 0.3355, 0.7685, 0.7319], ["H", "2i", 0.3933, 0.1135, 0.3008], ["H", "2i", 0.3611, 0.5648, 0.2701], ["H", "2i", 0.3887, 0.618, 0.5175], ["O", "2i", 0.1154, 0.8401, 0.7719], ["N", "2i", 0.186, 0.3641, 0.9943], ["S", "2i", 0.4173, 0.2958, 0.1294]], "relaxed_in": "r²SCAN+rVV10", "starting_structure": "a measured one from the Crystallography Open Database"}, "values": {"refractive_index_at_long_wavelengths": 2.01, "electronic_permittivity": 4.05, "refractive_index_at_589_nm": 2.22, "refractive_index_at_589_nm_by_polarisation": {"at 41° from b": 1.69, "at 17° from c": 2.11, "at 33° from a": 2.72}, "birefringence_at_long_wavelengths": 0.669, "birefringence_at_589_nm": 1.031, "abbe_number": null, "onset_of_direct_absorption_at_1_per_μm_eV": 2.71, "onset_above_band_gap_eV": 0.07, "onset_of_direct_absorption_at_10_per_μm_eV": 2.77, "direct_absorption_at_589_nm_per_μm": 0, "efficiency_of_an_ideal_solar_cell_0.5_μm_thick_by_direct_absorption_percent": 7.9}, "ground_state": {"method": "r²SCAN+rVV10", "program": "dft", "energy_above_hull_meV_per_atom": 206, "magnetic_order": "none"}, "notes_on_the_results": {"notes": ["Every transition is moved up by 0.55 eV, which makes the least direct gap 2.64 eV, as in HSE06. That is also its band gap.", "The transition across r²SCAN+rVV10's least direct gap, at the zone-boundary point k = (−0.5, 0.5, 0.5), is forbidden or nearly so: its Kane energy 2|p|²/m is under 0.01 eV. The first transition at that point whose mean Kane energy is 1 eV or more lies 0.15 eV higher.", "Some polarisation reaches 1 per μm at 2.68 eV, and at 3.93 eV all of them do, a spread of 1.26 eV. The first polarisation lies at 17° from c and the last at 55° from b, 77° apart. In between, the strongest absorption falls back to 0.00 per μm, at 3.58 eV.", "Up to 10 eV, the mean ε₂, smoothed by 0.1 eV, has peaks of 4.7 at 2.9 eV, 4.5 at 4.5 eV, 5.5 at 5.8 eV and 1.2 at 8.3 eV.", "The mean index rises by 0.3370 from 656 to 486 nm, for an Abbe number of 3.6, which doesn't count, since the crystal absorbs at or near those wavelengths.", "Sunlight (AM1.5G) offers 4.6 mA/cm² above the band gap of 2.64 eV, of which a film 500 nm thick on a mirror, with no reflection at its front, absorbs 3.7. With only the radiative loss of a perfect absorber with that gap, a film's efficiency would be 7.9%.", "The remaining notes are on the crystal's structure and ground state.", "Its volume ends 6% smaller than in the measured structure from which it began. The calculation leaves out thermal and zero-point expansion."]}, "run_times": {"this_property": ["HSE06 single point with band energies (80 atoms, 12 k-points, bands at 4 k-points): 44 s on 32 vCPUs (Intel Xeon).", "r²SCAN+rVV10 single point with independent-particle optics (80 atoms, 3×3×3 k-mesh, 310 bands, k·p interpolation between the k-points): 1.7 min on 16 vCPUs (Intel Xeon).", "r²SCAN+rVV10 single point with independent-particle optics (80 atoms, 3×3×3 k-mesh, 1 k-point for the optics, 103 empty bands): 64 s on 16 vCPUs (Intel Xeon).", "Together these used 68 vCPU-minutes."]}}